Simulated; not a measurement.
{"formula": "SmAsSe", "space_group": "P4/nmm", "property": "plasma frequency and Fermi velocity", "method": {"name": "r²SCAN", "program": "Our DFT code and BoltzTraP2 26.3.1", "known_error": "In our tests on 28 metals, its plasma frequencies missed the measured ones by 13% in the median and were mostly too high, most of all in the magnets Fe and FeSn, at 1.7 and 2.6 times the measured."}, "notes": ["The remaining notes are on the crystal's structure and ground state.", "A real form can lie above another if it is made at high pressure or temperature. DFT can also misrank two forms, as r²SCAN puts rutile above anatase, and hcp Co above bcc.", "Sm is calculated as trivalent, with its 4f electrons held in the core, so their moment and levels are left out. Its PAW file is pslibrary's, regenerated with an added f projector that was set by agreement with VASP.", "Sm's empty 4f level may really lie below the conduction band, and narrow the gap."], "caution": "Some of these results are doubtful; see the notes after them.", "values": {"plasma_frequency_eV": null, "rms_fermi_velocity_1e5_m_per_s": null, "resistivity_times_mean_free_path_1e-16_ohm_m2": null}, "structure": {"origin_choice": 2, "cell": {"a": 3.957, "c": 8.933}, "sites": [["Sm", "2c", 0.25, 0.25, 0.278], ["As", "2a", 0.75, 0.25, 0], ["Se", "2c", 0.25, 0.25, 0.625]], "relaxed_in": "r²SCAN", "starting_structure": "a calculated one from the Materials Project"}, "ground_state": {"method": "r²SCAN", "program": "our DFT code", "energy_above_hull_meV_per_atom": 35, "magnetic_order_without_4f_moments": "none"}, "notes_on_the_results": {"notes": ["The sums over the Fermi surface are at 300 K, without spin–orbit coupling. The plasma frequency is Drude's, unscreened. All electrons are taken to have one mean free path λ, which isn't calculated. Correlations that make electrons heavier are left out. The figures below failed a check, so they are only a guide, and aren't given as values.", "The plasma frequency is 5.01 eV in the ab plane and 0.63 along c, with a root mean square of 4.11. The root-mean-square velocity is 10.0 × 10⁵ m/s. On their own k-mesh, these sums have 0.15 states per eV and atom at the Fermi level.", "The resistivity times λ is 24.5 × 10⁻¹⁶ Ω m² in the ab plane and 535 along c, with a harmonic mean of 36.0.", "The figures for the poorest direction aren't settled, since a plasma frequency differs by 0.11 eV between the two densest k-meshes that were used.", "These figures fail our check of the slopes at some points, where the interpolated ones are about 18% too shallow.", "The remaining notes are on the crystal's structure and ground state.", "The crystal lies 35 meV per atom above another structure of this formula, one from the Materials Project in space group Pnma."]}, "run_times": {"this_property": ["Our DFT code, r²SCAN single point with band energies, 2 runs (6 atoms, 192 k-points): 11 s (bands at 72 k-points) and 14 s (bands at 147 k-points) on 4 vCPUs (AMD EPYC).", "Our DFT code, r²SCAN single point with band energies, 18 runs (6 atoms, 192 k-points): from 7 s (bands at 320 k-points) to 34 s (bands at 2,805 k-points) on 16 vCPUs (AMD EPYC), summing to 6.2 min.", "BoltzTraP2, band interpolation and Boltzmann transport, 5 runs (6 atoms, 5 bands): from 6 s (72 irreducible k-points) to 45 s (2,295 irreducible k-points) on 4 vCPUs (AMD EPYC), summing to 79 s.", "BoltzTraP2, band interpolation and Boltzmann transport, 2 runs (6 atoms, 5 bands): 3.5 min (6,256 irreducible k-points) and 22 min (16,830 irreducible k-points) on 32 vCPUs.", "Together these used 16 vCPU-hours."]}}